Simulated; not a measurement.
{"formula": "Cs3Bi7Se12", "space_group": "Cm", "property": "spin–orbit splittings at the band edges", "method": {"name": "r²SCAN with spin–orbit coupling", "program": "dft", "known_error": "In our tests on 11 semiconductors with no atom heavier than tellurium, r²SCAN's split-off energies were typically 5% under the measured ones (in Carrier and Wei, arXiv:cond-mat/0403409), while its gaps are usually too narrow, and its spin splittings have had only one test against measurement (Sakano et al., arXiv:1205.3005)."}, "notes": ["The bands, and so the gap, were made self-consistent with spin–orbit coupling, with no atom moved.", "Coordinates of k are in the reciprocal axes of the conventional cell.", "The remaining notes are on the crystal's structure and ground state.", "The ground state's band edges weren't searched for again with spin–orbit coupling, so its gap with that may be too wide. The ground state's two gaps alone don't show whether spin–orbit coupling has inverted the bands.", "Without spin–orbit coupling, the gap in r²SCAN+rVV10 of a compound of Pb, Bi or Po can be far wider than the real one, as it is in PbTe and Bi₂Te₃.", "With spin–orbit coupling a gap in r²SCAN+rVV10 is usually too narrow, unless the bands are inverted, so it needn't be nearer the real one than the gap without."], "caution": "Some of these results are doubtful; see the notes after them.", "values": {"r²SCAN_gap_without_the_coupling_eV": 0.94, "r²SCAN_gap_with_the_coupling_eV": 0.38, "valence_top_at": "near k = (0.92, 0, 0.02)", "conduction_bottom_at": "near k = (0.92, 0, 0.04)", "valence_spin_splitting_meV": 8, "valence_spin_splitting_coefficient_α_eV_Å": 0.34, "conduction_spin_splitting_meV": 10, "conduction_spin_splitting_coefficient_α_eV_Å": 0.26}, "structure": {"cell": {"a": 27.339, "b": 4.199, "c": 13.262, "beta": 107.61}, "sites": [["Cs", "2a", 0, 0, 0], ["Cs", "2a", 0.2717, 0, 0.7462], ["Cs", "2a", 0.6141, 0, 0.3116], ["Bi", "2a", 0.1384, 0, 0.8854], ["Bi", "2a", 0.3207, 0, 0.4031], ["Bi", "2a", 0.3607, 0, 0.0935], ["Bi", "2a", 0.5544, 0, 0.6238], ["Bi", "2a", 0.7269, 0, 0.1418], ["Bi", "2a", 0.9163, 0, 0.6621], ["Bi", "2a", 0.9613, 0, 0.3578], ["Se", "2a", 0.0325, 0, 0.7569], ["Se", "2a", 0.0661, 0, 0.4746], ["Se", "2a", 0.2163, 0, 0.2927], ["Se", "2a", 0.2468, 0, 1.0058], ["Se", "2a", 0.4087, 0, 0.7932], ["Se", "2a", 0.44, 0, 0.4991], ["Se", "2a", 0.4715, 0, 0.2104], ["Se", "2a", 0.6194, 0, 0.0297], ["Se", "2a", 0.659, 0, 0.7477], ["Se", "2a", 0.8093, 0, 0.5466], ["Se", "2a", 0.8415, 0, 0.2596], ["Se", "2a", 0.8654, 0, 0.9599]], "relaxed_in": "r²SCAN+rVV10", "starting_structure": "a measured one from the Crystallography Open Database"}, "ground_state": {"method": "r²SCAN+rVV10", "program": "dft", "energy_above_hull_meV_per_atom": 3, "magnetic_order": "none"}, "notes_on_the_results": {"notes": ["In so narrow a gap the coupling may have inverted the bands, which this calculation doesn't check.", "Without the coupling, neither edge is a threefold level that lies clear of the other bands, so no split-off energy is given.", "Spins at the valence edge: the band's two branches lie 8.2 meV apart. The edge lies 0.020 Å⁻¹ from the zone-boundary point k = (1, 0, 0), where time reversal makes them meet, and 2.1 meV higher than the band there. Near that point they part by 2αk, with a linear coefficient α of 0.34 eV Å along [0 1 0], 0.26 roughly along [1 0 −3], and next to nothing at right angles to both. The edge's offset is partly in a direction with less splitting, and parts the levels only as 0.012 Å⁻¹ would at the largest α. The spins circle round the point at right angles to k, in Rashba's pattern. Their component along any one axis makes up at most 61% of their squared length, with each direction of k weighted by its splitting squared. Rashba's pattern makes up 93% of the spins' squared length, with the same weights.", "Spins at the conduction edge: the band's two branches lie 10 meV apart. The edge lies 0.024 Å⁻¹ from the zone-boundary point k = (1, 0, 0), where time reversal makes them meet, and 2.3 meV lower than the band there. Near that point they part by 2αk, with a linear coefficient α of 0.26 eV Å across [1 0 1] and next to nothing along it. The spins mix Rashba's pattern with Dresselhaus's. Their component along any one axis makes up at most 77% of their squared length, with each direction of k weighted by its splitting squared. But the spin–orbit field that splits the branches keeps less to one axis than the spins do, since they follow it more fully along some axes than along others. The field's share, which is the largest α² over the sum of α² along α's three principal axes, is 54%, and counts as the overall share. Rashba's pattern makes up 63% of the spins' squared length, with the same weights."]}, "run_times": {"this_property": ["r²SCAN single point (22 atoms, 20 k-points): 51 s on 4 vCPUs (AMD EPYC).", "r²SCAN single point (22 atoms, 60 k-points): 26 s on 16 vCPUs (AMD EPYC).", "r²SCAN single point with band energies, 2 runs (22 atoms, 40 k-points): 30 s (bands at 17 k-points) and 60 s (bands at 69 k-points) on 16 vCPUs (AMD EPYC).", "r²SCAN+SOC single point with band energies (22 atoms, 40 k-points, with a search for the band edges over many further k-points): 4.5 min on 16 vCPUs (AMD EPYC).", "Together these used 1.8 vCPU-hours."]}}